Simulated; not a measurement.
{"formula": "Ba6Te5S", "space_group": "C2/m", "property": "refractive index and optical absorption", "method": {"name": "r²SCAN+rVV10 by independent particles, moved to HSE06's gap, without excitons, local fields, phonons or spin–orbit coupling", "program": "dft", "known_error": "In our tests on 54 crystals with direct gaps over 1.2 eV, it missed the refractive index measured below the gap by 3% on average, while Abbe numbers were about a quarter too high, and absorption near the edge was often only half the measured."}, "notes": ["If p, d or f levels of Te form a band edge, spin–orbit coupling mixes them, which can brighten a weak or forbidden transition, though not one that parity forbids.", "The onsets share the error of HSE06's gap. In our tests on 150 semiconductors to which it gave 1 to 4 eV, HSE06 missed the measured gap by 0.3 eV on average, and was up to about 1 eV too narrow in ionic ones.", "Coordinates of k are in the reciprocal axes of the conventional cell.", "The remaining notes are on the crystal's structure and ground state.", "The gap in r²SCAN+rVV10 is typically 20 to 30% too narrow, by our tests.", "With spin–orbit coupling a gap in r²SCAN+rVV10 is usually too narrow, so it needn't be nearer the real one than the gap without."], "caution": "Some of these results are doubtful; see the notes after them.", "structure": {"cell": {"a": 8.474, "b": 14.668, "c": 8.464, "beta": 109.52}, "sites": [["Ba", "4i", 0.263, 0, 0.7421], ["Ba", "8j", 0.2398, 0.3408, 0.7417], ["Te", "2a", 0, 0, 0], ["Te", "4g", 0, 0.3294, 0], ["Te", "4h", 0, 0.1662, 0.5], ["S", "2d", 0, 0.5, 0.5]], "relaxed_in": "r²SCAN+rVV10", "starting_structure": "a calculated one from the Alexandria database"}, "values": {"refractive_index_at_long_wavelengths": 2.3, "electronic_permittivity": 5.3, "refractive_index_at_589_nm": 2.5, "birefringence_at_long_wavelengths": 0.002, "birefringence_at_589_nm": 0.004, "abbe_number": null, "onset_of_direct_absorption_at_1_per_μm_eV": 2.69, "onset_above_band_gap_eV": 0.36, "onset_of_direct_absorption_at_10_per_μm_eV": 2.92, "direct_absorption_at_589_nm_per_μm": 0, "efficiency_of_an_ideal_solar_cell_0.5_μm_thick_by_direct_absorption_percent": 7.6}, "ground_state": {"method": "r²SCAN+rVV10", "program": "dft", "energy_above_hull_meV_per_atom": 23, "magnetic_order": "none"}, "notes_on_the_results": {"notes": ["Every transition is moved up by 0.43 eV, which makes the least direct gap 2.65 eV, as in HSE06. The band gap in HSE06 is 2.33 eV, and without phonons nothing is absorbed between the two.", "The transition across r²SCAN+rVV10's least direct gap, at the zone-boundary point k = (0, 1, 0), is forbidden or nearly so: its Kane energy 2|p|²/m is under 0.01 eV. The first transition at that point whose mean Kane energy is 1 eV or more lies 0.07 eV higher.", "The polarisations' onsets lie close together: their spread, from where one reaches 1 per μm to where all do, is 0.02 eV.", "Up to 10 eV, the mean ε₂, smoothed by 0.1 eV, has peaks of 8.2 at 6.0 eV and 2.1 at 9.5 eV.", "The mean index rises by 0.2415 from 656 to 486 nm, for an Abbe number of 6.2, which doesn't count, since the crystal absorbs at or near those wavelengths.", "Sunlight (AM1.5G) offers 8.5 mA/cm² above the band gap of 2.33 eV, of which a film 500 nm thick on a mirror, with no reflection at its front, absorbs 4.1 by direct transitions. With only the radiative loss of a perfect absorber with that gap, a film's efficiency would be 7.6%. With so indirect a gap a real film also absorbs with a phonon's help, as silicon does, and could be far more efficient.", "Spin–orbit coupling, which is left out, narrows the least direct gap by 0.20 eV, and may move the onsets by as much."]}, "run_times": {"this_property": ["HSE06 single point with band energies (12 atoms, 3×3×3 k-mesh, bands at 6 k-points): 39 s on 16 vCPUs (AMD EPYC).", "r²SCAN+rVV10 single point with independent-particle optics, 2 runs (12 atoms, 36 k-points): 51 s (1 k-point for the optics, 57 empty bands) and 22 min (113 empty bands, k·p interpolation between the k-points) on 4 vCPUs (AMD EPYC).", "Together these used 1.7 vCPU-hours."]}}